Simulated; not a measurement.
{"formula": "Sc0.625Mo0.375N", "space_group": "Fm-3m", "property": "random alloy", "of": {"alloy": "Sc1-xMoxN", "x": 0.375}, "method": {"name": "r²SCAN on a special quasirandom cell of 64 atoms, at 0 K and without the entropy of mixing", "program": "The DFT code, and icet 4.0 for the arrangement", "known_error": "We have no test on such alloys, and in our tests on eight alloys of two metals, the mixing energy missed the measured or fitted one by 17 meV per atom on average, and by 48 in Cu–Au."}, "notes": ["The cell's spins were started in the antiferromagnetic order that was found for MoN. No other start was tried, so a lower state may exist, and a real alloy's spins may be disordered. The mixing energy is taken from each end member's own lowest state, which for ScN has no moments.", "In our tests on metals, r²SCAN made strong magnets' moments 14% too large on average, and gave moments to many that have no magnetic order, which can also shift a mixing energy.", "Without a U, r²SCAN's gap in a compound with moments on an open d shell can be several times too narrow, or missing.", "The distances are means over each shared site's 6 nearest atoms.", "The formation energy is relative to bcc Mo, hcp Sc (ferromagnetic in r²SCAN, unlike the real metal; the moments lower that metal by about 40 meV per Sc atom) and N₂ molecules."], "caution": "Some of these results are doubtful; see the notes after them.", "values": {"mixing_energy_meV_per_atom": -138.4, "interaction_parameter_eV_per_shared_site": -1.181, "formation_energy_eV_per_atom": -1.545, "net_spin_moment_μB_per_atom": 0.0, "mean_sizes_of_spin_moments_in_atomic_spheres_μB": {"Mo": 0.43}, "density_g_per_cm3": 6.01, "volume_Å3_per_atom": 10.78, "volume_above_vegards_law_percent": -1.8, "mean_nearest_neighbour_distances_Å": {"Sc–N": 2.21, "Mo–N": 2.21}}, "structure": {"cell": {"a": 4.418}, "sites": [[{"Sc": 0.625, "Mo": 0.375}, "4a", 0, 0, 0], ["N", "4b", 0.5, 0.5, 0.5]], "relaxed_in": "r²SCAN", "starting_structure": "one between the relaxed ScN and MoN, both begun in the structure of ScN, which is a measured one from the Crystallography Open Database"}, "ground_state": {"method": "r²SCAN", "program": "dft", "energy_above_hull_meV_per_atom": 28}, "notes_on_the_results": {"notes": ["The cell has no gap in r²SCAN, so HSE06 wasn't run.", "By a learned potential, MoN would distort in this structure and gain 237 meV per atom. Its energy and volume leave that out, while the alloy's cell was free to distort, so the mixing energy may be too low, and the departure from Vegard's law may be the distortion's.", "Among measured and predicted phases the hull is of Sc3MoN4 (P2/c), Mo5N6 (P6_3/mcm) and Mo, and lies 166 meV per atom below the end members in this structure, from which the mixing energy is taken.", "The mixing energy takes the end members on the cell's own k-points, and would be −138.5 meV per atom with them on their usual meshes. In our tests on small cells of metals, the k-points left errors of up to 4 meV per atom in the mixing energy.", "Of its spins, 3 of the 7 on Mo ended reversed.", "The structure is the supercell's average, in ScN's symmetry, and the atoms lie up to 0.31 Å from its sites. A learned potential took the relaxation's first steps, and DFT finished it."]}, "run_times": {"this_property": ["r²SCAN single point, 5 runs (2 atoms): from 2 s (7×7×7 k-mesh, spin-polarised) to 2 s (8×8×8 k-mesh, light settings) on 4 vCPUs (AMD EPYC), summing to 10 s.", "r²SCAN relaxation (2 atoms, 9×9×9 k-mesh, 4 steps): 2 s on 4 vCPUs (AMD EPYC).", "r²SCAN single point with band energies, 2 runs (2 atoms, 10×10×10 k-mesh): 2 s (bands at 12 k-points) and 3 s (bands at 177 k-points) on 4 vCPUs (AMD EPYC).", "The learned potential PET-MAD, first guess at the structure, which DFT may not use (2 atoms): 14 s on 4 vCPUs (AMD EPYC).", "r²SCAN single point, 9 runs: from 2 s (2 atoms, 432 k-points, spin-polarised) to 42 s (2 atoms, 4,800 k-points) on 4 vCPUs (Intel Xeon), summing to 74 s.", "r²SCAN single point, 2 runs (spin-polarised): 30 s (4 atoms, 2,400 k-points) and 6.6 min (64 atoms, 150 k-points) on 16 vCPUs (Intel Xeon).", "r²SCAN relaxation, 8 runs: from 6 s (2 atoms, 16×16×16 k-mesh, spin-polarised, 4 steps) to 13 s (2 atoms, 22×22×22 k-mesh, spin-polarised, 4 steps) on 4 vCPUs (Intel Xeon), summing to 68 s.", "r²SCAN relaxation, 2 runs (spin-polarised): 12 s (4 atoms, 4,950 k-points, 6 steps) and 6.6 min (64 atoms, 72 k-points, 4 steps) on 16 vCPUs (Intel Xeon).", "r²SCAN single point with band energies, 4 runs (spin-polarised): from 7 s (4 atoms, 4,950 k-points, bands at 442 k-points) to 17 min (64 atoms, 150 k-points, bands at 204 k-points) on 16 vCPUs (Intel Xeon), summing to 34 min.", "The learned potential PET-OMat, relaxations of the shaken end members, with the choice of their supercell (64 atoms): 34 s on 4 vCPUs (Intel Xeon).", "icet and the learned potential PET-OMat, search for a special quasirandom structure, and its relaxation to start DFT from (64 atoms): 21 s on 4 vCPUs (Intel Xeon).", "r²SCAN relaxation, unconverged (64 atoms, 72 k-points, spin-polarised, 6 steps): 13 min on 16 vCPUs (Intel Xeon).", "Together these used 16 vCPU-hours.", "Its runs, timed or not, include those on its pure end members."]}}